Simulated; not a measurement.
{"formula": "AcPdTaO6", "space_group": "P-31c", "property": "effective masses", "method": {"name": "r²SCAN without spin–orbit coupling or phonons, as the bare bands' conductivity masses, averaged over each edge's carriers at 300 K", "program": "The DFT code and BoltzTraP2 26.3.1"}, "notes": ["A carrier's mass is the harmonic mean over directions.", "The distance to the next band is the least at one k-point, among the states within 0.1 eV of the edge.", "Spin–orbit coupling on its heavy atoms can change the masses markedly.", "Coordinates of k are in the reciprocal axes of the conventional cell.", "The remaining notes are on the crystal's structure and ground state.", "In our tests on compounds of Rh, Ir, Pd, Pt or Au with oxygen or a halogen, the gap in r²SCAN was typically 30 to 50% narrower than HSE06's, which may itself be too wide."], "caution": "Some of these results are doubtful; see the notes after them.", "structure": {"cell": {"a": 5.264, "c": 10.802}, "sites": [["Pd", "2c", "1/3", "2/3", 0.25], ["Ac", "2b", 0, 0, 0], ["Ta", "2d", "2/3", "1/3", 0.25], ["O", "12i", 0.0022, 0.3752, 0.6468]], "relaxed_in": "r²SCAN", "starting_structure": "a calculated one from the Alexandria database"}, "values": {"electron_mass_mₑ": 3.6, "electron_masses_by_direction_mₑ": {"in the ab plane": 3.2, "along c": 4.7}, "electron_density_of_states_mass_mₑ": 9.3, "effective_density_of_conduction_states_at_300_K_per_cm3": 7.2e+20, "conduction_bottom_at": "near k = (0.29, 0.25, 0.42)", "distance_to_the_next_conduction_band_eV": 0.0, "hole_mass_mₑ": 2.8, "hole_masses_by_direction_mₑ": {"in the ab plane": 2.8, "along c": 2.8}, "hole_density_of_states_mass_mₑ": 5.9, "effective_density_of_valence_states_at_300_K_per_cm3": 3.6e+20, "valence_top_at": "near k = (0.65, −0.31, 0.3)", "distance_to_the_next_valence_band_eV": 0.0}, "ground_state": {"method": "r²SCAN", "program": "dft", "energy_above_hull_meV_per_atom": 25, "magnetic_order": "none"}, "notes_on_the_results": {"notes": ["Two bands meet at the valence top, to within 5 meV."], "on_the_method": {"known_error": "We have no test on bands as narrow as its electrons', whose masses depend strongly on the functional, and whose real carriers often hop as small polarons."}}, "run_times": {"this_property": ["r²SCAN single point with band energies, 2 runs (18 atoms, 48 k-points): 14 s (bands at 2 k-points) and 27 s (bands at 35 k-points) on 4 vCPUs (Intel Xeon).", "r²SCAN single point with band energies, 4 runs (18 atoms, 48 k-points): from 17 s (bands at 133 k-points) to 53 s (bands at 320 k-points) on 16 vCPUs (Intel Xeon), summing to 2.1 min.", "BoltzTraP2, band interpolation and Boltzmann transport (18 atoms, 9 bands, 334 irreducible k-points): 4 s on 4 vCPUs (AMD EPYC).", "Together these used 37 vCPU-minutes."]}}